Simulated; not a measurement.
{"formula": "DyCrTeO6", "space_group": "P-31c", "property": "orbital make-up of the electronic states", "method": {"name": "r²SCAN+U (U = 1 eV on Cr), with Löwdin's projections of the states", "program": "our DFT code", "known_error": "In our tests on eleven compounds of Cr to Ni, VASP's U, which acts on other orbitals than our DFT code's, gave the d states 1 to 9 points more of the valence edge, in one made the lowest empty state another band's, and moved the d states' centre up by up to 0.4 eV and the anion's p down by up to 0.6 in the five where those were compared, while another choice of orbitals often changes a share by 10 to 60% of itself."}, "notes": ["Our DFT code projects the states on free atoms' orbitals, made orthogonal by Löwdin's method, and our own script averages over energy, so counts and shares are approximate.", "A shell's centre is the mean energy of the middle 80% of its filled states, over all its element's atoms, and its marks are the means around their 10% and 90% points. Its count includes its share of the bonds, so a formally empty shell has one too.", "What a shell has below the lowest energy that is counted, as in the 2s bands of N, O and F, is left out, so its count can be short.", "Energies are from the valence-band top, and states are counted down to −12 eV, or −17 for Te 5s. A shell may have gaps between its marks, so its centre is a mean and needn't be a level. Weight in a distant band can pull a mark far out, and the centre too.", "The U lowers the filled states of the shell that it acts on and raises the empty ones, so these figures depend on its size.", "The shares of the highest filled and the lowest empty state are means over any states that are degenerate with them. Those within 0.3 eV can differ, since a flatter band nearby can outweigh that state.", "The rest of the states lies in shells that aren't named, such as most elements' outer s, or in no orbital, as between the atoms. Most metals' empty p shells aren't projected on, so their neighbours' counts and shares take in part of that weight.", "The d shell of Dy is wide enough to take in part of the neighbours' states, so its weight in the filled states can be too high.", "These states are calculated without spin–orbit coupling, which would split Te 5p.", "The remaining notes are on the crystal's structure and ground state.", "Dy is calculated as trivalent, with its 4f electrons held in the core, so their moment and levels are left out. Its PAW file is pslibrary's, regenerated with an added f projector that was set by agreement with VASP.", "In our tests on oxides, the gap in r²SCAN with a U missed measured ones by 0.5 eV on average, and was about as often too wide as too narrow.", "The ground state's values with spin–orbit coupling are our DFT code's without it, plus the changes that VASP finds in r²SCAN+U, since our DFT code can't add it with our PAW files that hold 4f electrons in the core.", "r²SCAN+U can choose the wrong magnetic order, or give one to a crystal that really has none."], "caution": "The crystal's structure or ground state is in some doubt; see the notes after the results.", "structure": {"cell": {"a": 5.119, "c": 9.716}, "sites": [["Dy", "2b", 0, 0, 0], ["Cr", "2c", "1/3", "2/3", 0.25], ["Te", "2d", "2/3", "1/3", 0.25], ["O", "12i", 0.009, 0.3653, 0.6401]], "relaxed_in": "r²SCAN+U (U = 1 eV on Cr)", "starting_structure": "a calculated one from the Materials Project"}, "values": {"filled_shells": {"Dy 5d": {"electrons_per_atom": 1.1, "centre_eV": -3.86, "lower_mark_eV": -6.5, "upper_mark_eV": -1.8}, "Cr 3d": {"electrons_per_atom": 4.1, "centre_eV": -1.95, "lower_mark_eV": -5.1, "upper_mark_eV": -0.2}, "Te 5s": {"electrons_per_atom": 0.7, "centre_eV": -9.95, "lower_mark_eV": -10.1, "upper_mark_eV": -7.7}, "Te 5p": {"electrons_per_atom": 1.2, "centre_eV": -6.15, "lower_mark_eV": -6.5, "upper_mark_eV": -4.5}, "O 2p": {"electrons_per_atom": 5.0, "centre_eV": -3.24, "lower_mark_eV": -6.1, "upper_mark_eV": -1.5}}, "shares_within_0.3_eV_of_the_valence_band_top_percent": {"Cr 3d": 58, "O 2p": 37, "Dy 5d": 1, "Te 5p": 1, "Te 5s": 1, "the rest": 2}, "shares_within_0.3_eV_of_the_conduction_band_bottom_percent": {"O 2p": 31, "Te 5s": 27, "Cr 3d": 21, "Dy 5d": 12, "the rest": 9}, "shares_of_the_highest_filled_state_percent": {"Cr 3d": 53, "O 2p": 44, "Dy 5d": 1, "the rest": 2}, "shares_of_the_lowest_empty_state_percent": {"O 2p": 30, "Te 5s": 23, "Cr 3d": 11, "the rest": 36}}, "ground_state": {"method": "r²SCAN+U", "program": "our DFT code", "energy_above_hull_meV_per_atom": 0, "magnetic_order_without_4f_moments": "antiferromagnetic"}, "notes_on_the_results": {"notes": ["The remaining notes are on the crystal's structure and ground state.", "Learned potentials relaxed some other structures of this formula and put them higher, and DFT didn't calculate them, so one may still be lower."]}, "run_times": {"this_property": ["Our DFT code, r²SCAN+U single point with density of states (36 atoms, 45 k-points, 462-point k-mesh for the density of states, spin-polarised): 9.6 min on 16 vCPUs (AMD EPYC)."]}}